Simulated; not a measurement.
{"formula": "RbK5I6", "space_group": "C2/m", "property": "electric field gradients and quadrupole couplings", "method": {"name": "r²SCAN+rVV10", "program": "dft", "known_error": "In our tests on 74 crystals, 83 quadrupole couplings of various elements lay typically 10% from the measured ones, and within 25% four times in five, though small ones can be far off."}, "notes": ["The gradients are for atoms at rest. Vzz is the tensor's principal value of largest size. A coupling is the size of eQVzz/h, for the isotope's tabulated quadrupole moment Q (Stone, IAEA, INDC(NDS)-0833, 2021). A site's number counts its element's sites in the structure's order.", "Spin–orbit coupling is left out, which can move the gradients at and beside I. In our tests it moved some heavy elements' by next to nothing, and Bi's in Bi₂Se₃ by over half.", "The remaining notes are on the crystal's structure and ground state.", "The gap of a halide in r²SCAN+rVV10 is typically 25 to 35% too narrow, by our tests.", "With spin–orbit coupling a gap in r²SCAN+rVV10 is usually too narrow, so it needn't be nearer the real one than the gap without."], "caution": "Some of these results are doubtful; see the notes after them.", "values": {"sites": {"Rb": {"Vzz_1e21_V_per_m2": 0.095, "asymmetry": 0.04, "isotope": "87Rb", "quadrupole_coupling_size_MHz": 0.308, "highest_NQR_line_MHz": 0.154}, "K1": {"Vzz_1e21_V_per_m2": -0.32, "asymmetry": 0.82, "isotope": "39K", "quadrupole_coupling_size_MHz": 0.47, "highest_NQR_line_MHz": 0.26}, "K2": {"Vzz_1e21_V_per_m2": -0.117, "asymmetry": 0.06, "isotope": "39K", "quadrupole_coupling_size_MHz": 0.17, "highest_NQR_line_MHz": 0.085}, "K3": {"Vzz_1e21_V_per_m2": 0.194, "asymmetry": 0.28, "isotope": "39K", "quadrupole_coupling_size_MHz": 0.282, "highest_NQR_line_MHz": 0.143}, "I1": {"Vzz_1e21_V_per_m2": -1.26, "asymmetry": 0.76, "Vzz_axis": "along its bonds to K and Rb", "isotope": "127I", "quadrupole_coupling_size_MHz": 20.9, "highest_NQR_line_MHz": 5.76}, "I2": {"Vzz_1e21_V_per_m2": -1.24, "asymmetry": 0.46, "Vzz_axis": "along its bonds to K and Rb", "isotope": "127I", "quadrupole_coupling_size_MHz": 20.7, "highest_NQR_line_MHz": 5.97}}}, "structure": {"cell": {"a": 8.644, "b": 14.969, "c": 8.642, "beta": 109.49}, "sites": [["Rb", "2a", 0, 0, 0], ["K", "2d", 0, 0.5, 0.5], ["K", "4g", 0, 0.3327, 0], ["K", "4h", 0, 0.1646, 0.5], ["I", "4i", 0.256, 0, 0.7467], ["I", "8j", 0.2449, 0.3299, 0.7457]], "relaxed_in": "r²SCAN+rVV10", "starting_structure": "a calculated one from the Alexandria database"}, "ground_state": {"method": "r²SCAN+rVV10", "program": "dft", "energy_above_hull_meV_per_atom": 1, "magnetic_order": "none"}, "notes_on_the_results": {"notes": ["By Löwdin's projections, I1's p orbital along the axis of Vzz holds 1.92 electrons, and the two across it 1.92 each on average; I2's p orbital along the axis of Vzz holds 1.92 electrons, and the two across it 1.92 each on average. These counts move charge from anions to cations, so they compare only between sites with like neighbours, and to about 0.03 electron. In our tests an imbalance of under 0.2 electron followed the gradient poorly.", "Where the asymmetry is near 1, Vzz's sign and axis say little."]}, "run_times": {"this_property": ["r²SCAN+rVV10 single point with electric field gradients (12 atoms, 100 k-points): 29 s on 16 vCPUs (Intel Xeon).", "r²SCAN+rVV10 single point (12 atoms, 100 k-points): 27 s on 16 vCPUs (Intel Xeon).", "Together these used 15 vCPU-minutes."]}}